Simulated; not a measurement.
{"title": "A matched pair for the selective deposition of Ru: Ru(dmpd)₂, with aniline as the inhibitor, on Ru(0001) and on SiO₂", "precursor": "Ru(dmpd)₂ [bis(2,4-dimethylpentadienyl)ruthenium]", "inhibitor": "aniline", "co-reactant": "H₂ [hydrogen]", "series": ["Selective deposition: each precursor, after aniline, on two surfaces. The first is bare Ru(0001), and the second is amorphous SiO₂ with 4.1 OH per nm²", "Selective deposition: Ru(dmpd)₂ [bis(2,4-dimethylpentadienyl)ruthenium], after each inhibitor, on two surfaces. The first is bare Ru(0001), and the second is amorphous SiO₂ with 4.1 OH per nm²"], "method": "Plane-wave PAW DFT, on periodic slabs. Learned potentials quenched any glass and proposed the poses and paths, and r²SCAN+rVV10 refined the lowest, so it gives the structures, bond lengths and charges. The other functionals' energies are single points on those structures, with hybrids only where the slab has a gap. A lower pose or path may exist, and only a few sorts of first reaction were searched. On a layer those were up to three sorts at what is left of the surface, and one attack on the inhibitor.", "known_errors": "Such calculations failed our test of whether they predict a measured selectivity. A kinetic rule, which we fixed beforehand, turned their energies into a call of growth on one surface, on the other, or with no selectivity. It was right for 22 of 50 published cases (44%), where always saying “no selectivity” is right for 25. Of the 25 selective cases it got 6 and had 3 backwards, and it called 9 of the other 25 selective. Where all the functionals agreed it was right for 19 of 38. On 24 further cases it got 11, as does that same guess. This tests the slabs, the energies and that rule together, and says nothing of any one energy's accuracy. The simpler comparisons of rates that are given here weren't tested themselves, and neither they nor the methods' agreement should be read as a forecast of whether or where a film grows. Each surface is one small, ideal patch, which is taken to stay as it is. A rate is that of the most reactive site that was found, however scarce, so a face with few such sites can seem as reactive as one with many. Steps, grain boundaries, dirt, later reactions, the precursor's decomposition in the gas and the growth of nuclei are left out, so a ratio of first steps' rates isn't a film's selectivity. This method's transition states missed our check against measurements: r²SCAN+rVV10 put 18 of 19, mostly of small molecules on silicon and metals, lower against the gas than experiments do, and was off by 0.38 eV on average (76% of their mean size, or 3.7 decades in a rate at 250 °C), and rev-vdW-DF2 by 0.30 eV (59%). A second check judged r²SCAN+rVV10's mean errors by pass marks that we fixed beforehand. Its measurements are mostly of small molecules, and its desorptions mostly of weakly bound ones, near 200 K. The 55 free-energy barriers to desorption from metals were 22% off, mostly too high, which passes, but is no better than guessing one value for all (rev-vdW-DF2 was 30% off, mostly too low, and misses). Without Au and Ag r²SCAN+rVV10's error is 32%, which would miss. The 31 on bare oxides and graphite were 18% off, which passes (rev-vdW-DF2 was 29% off, and misses). The 20 prefactors of desorption were 1.5 decades off, mostly too high, which only just passes, but is no better than guessing one value for all. The 16 free-energy barriers to a first reaction on metals were 26% off, mostly too low, which misses (rev-vdW-DF2 was 26% off, mostly too low, and misses). The 14 free-energy barriers to a layer's decomposition on metals were 51% off, mostly too high, which misses, and is no better than guessing one value for all (rev-vdW-DF2 was 50% off, and misses). The worst was four times too high, in a perfect layer that left its fragments no free site, and 3 more layers gave no value. The 10 chances that a precursor reacts at a collision were 4.2 decades off, too high in 8, which misses, and is no better than guessing one value for all (rev-vdW-DF2 was 4.0 decades off, too high in 8, and misses). About half of those references are our estimates from the dose that saturates a face, whereas the calculation is for its best site. The 12 chances that H₂ or CH₄ reacts at a collision with a metal were 1.6 decades off, too high in 12, which passes (rev-vdW-DF2 was 1.0 decades off, too high in 10, and passes). The 43 full layers' densities were 27% off, which misses. On metals the outcome was right for 42 of 43 molecules that react on heating, and 18 of 27 that leave whole, which misses. Another 5 of its slowest cases hadn't ended. No rate was checked for a precursor of Mo, Ru or Hf, on a native oxide, or for any precursor on a layer. The SiO₂ slab isn't in its lowest form. The values here count from the slab as it was prepared, unless they say otherwise.", "definitions": "Energies are electronic ones, in eV, with no zero-point term. A binding energy, a top and a reaction energy count from the surface and the molecule apart, and are negative where they lie lower. A reaction's top is its highest saddle, or what stands in for one, and its products may lie higher still. Its barrier is that top above the whole molecule's bound state, as it's given. No barrier was searched between that state and the gas or a path's start, so the desorption barrier is taken as the binding's size. A reaction's values are those of the site where its path was followed, and its product may lie lower at another. A table of the fastest reaction's rates takes each method's own fastest at each temperature. But on a layer each reaction's way in from the gas was followed too, and gives the top where it's the harder step. A layer's loss counts from the intact layer, with any co-reactant apart. It's that of one of the better-held molecules, so a weaker one may go sooner, and the last ones later. A method that has no value for it is given r²SCAN+rVV10's in the fates. Those and the uptakes are a freshly dosed layer's, before any co-reactant. A star marks what is bound to the surface, and ·H a molecule or ligand that has taken up a hydrogen.", "rates": {"about": "Rates are by transition-state theory, from each named method's energies on r²SCAN+rVV10's structures, with a value for each temperature. The spread is the range of the methods' logarithms. rev-vdW-DF2 and optB88-vdW are close kin, so their agreement shows little. Gases are ideal, with their translation, rigid rotation, symmetry number and spin. Calculated vibrations are r²SCAN+rVV10's harmonic ones, of the whole molecule and of the surface's light atoms that it engages. A small imaginary one counts as real, and any under 50 cm⁻¹ is raised to that. Estimated vibrations come from a rule of ours, which turns a gas's rigid motions into soft vibrations and is fitted to calculated ones, so their prefactors are only typical ones. On 919 calculated states, most of them outside that fit, it misses the free energy's thermal part by 12% on average (about 13-fold in a rate at 280 °C), and by far more with bulky ligands, so it's shifted to match a like calculated state where there is one. For a bulky precursor that is bonded or reacting on an insulator's layer, that shift instead comes from fits of ours to how tightly its structure is held, made on about 4,000 calculated states. With each face left out in turn, they miss those states' thermal part by 5% on average (about threefold in a rate at 250 °C). They're less sure in the most crowded states, and at a top that is no saddle. On a conductor's layer the same fits are used, and are less sure, since they were made on insulators. They're corrected there by half of their mean miss on the clean face, for that precursor or else for others. Every site is taken to cover 0.2 nm², to match the calculated one, to ignore its neighbours and to trap each molecule that strikes it while it's empty. Desorption follows from that by detailed balance. “At once” marks a constant over kT/h, about 10¹³ s⁻¹, where this theory fails and no spread is given. A reaction's rate is how fast an unreacted site is converted for good, if that were its only reaction. A product can fall back until its by-product leaves, or until a further step uses it up, which is assumed to take a second. Only the time that a site spends unreacted is counted, so a rate can exceed that step's. A layer's group that leaves as a molecule counts as lost only once it's in the gas. An H atom that splits off an arriving molecule on a metal is assumed not to return. The rate includes the wait for a molecule, so it can't exceed the collisions, and methods that all reach that limit may still differ on the barrier. Tunnelling, other conformers and a weakly bound molecule's free gliding are left out, so the spread isn't the whole error. These are single steps on an ideal face, and not rates of growth.", "celsius": [150, 250, 350], "pressures_Pa": {"precursor": 10, "inhibitor": 100, "co-reactant": 100}}, "surfaces": {"Ru(0001)": {"is": "bare Ru(0001)", "work_function_eV": {"r²SCAN+rVV10": 5.15}}, "SiO₂": {"is": "amorphous SiO₂ with 4.1 OH per nm²", "note": "This is one patch of 1.5 nm² of one glass, whose sites differ from each other and from other patches'. It has strained small rings, and hollows about 5 Å deep.", "slab's_band_edges_from_the_vacuum_eV": {"r²SCAN+rVV10": {"highest_filled": -8.15, "lowest_empty": -1.93}, "HSE06-D3(BJ)": {"highest_filled": -9.09, "lowest_empty": -1.75}}}}, "precursor_on_the_clean_surfaces": {"Ru(0001)": {"cell": "1.01 nm², 64 atoms before the gas, 3×3 k-points and 510 eV", "doubts": ["Some of these results are doubtful; see the notes after them."], "whole_molecule": {"held_by": "3 bonds between its Ru and the face's Ru and 8 bonds between its C and the face's Ru", "shortest_distances_Å": {"its Ru to the face's Ru": 2.62, "its C to the face's Ru": 2.16}, "its_most_stretched_bond": "Ru–C, by 91%", "bader_charge_of_the_bound_molecule_e": -0.93, "binding_energy_eV": {"r²SCAN+rVV10": -3.71, "rev-vdW-DF2": -3.01, "optB88-vdW": -2.71, "spread": "1.00 eV (27%)"}, "vibrations": "calculated", "desorption": {"log10_prefactor_per_second_at_250_C": 19.7, "log10_rate_constant_per_second": {"r²SCAN+rVV10": [-27.1, -18.2, -12.1], "rev-vdW-DF2": [-18.8, -11.4, -6.5], "optB88-vdW": [-15.1, -8.5, -4.0], "spread": [12.0, 9.7, 8.1]}}}, "fastest_reaction_by_r²SCAN+rVV10_at_250_C": {"equation": "Ru(dmpd)₂ → C₁₄H₂₁Ru* + H*, by C–H scission", "doubts": ["Some of these results are doubtful; see the notes after them."], "sort": "scission of one of its C–H bonds", "lengths_at_its_top_Å": {"C–H, parting": 1.42}, "bader_charge_of_the_gas's_atoms_at_its_end_e": -1.31, "barrier_eV": {"r²SCAN+rVV10": 0.06, "rev-vdW-DF2": 0.06, "optB88-vdW": 0.1, "spread": "0.04 eV"}, "top_eV": {"r²SCAN+rVV10": -3.65, "rev-vdW-DF2": -2.96, "optB88-vdW": -2.6, "spread": "1.05 eV (29%)"}, "reaction_energy_eV": {"r²SCAN+rVV10": -4.45, "rev-vdW-DF2": -3.7, "optB88-vdW": -3.37, "spread": "1.08 eV (24%)"}, "vibrations": "calculated", "notes_on_the_results": {"doubts": ["On its path the molecule comes near its periodic image, so the values include that contact.", "Its reaction energy is that of a lower form of the product, to which no way was calculated."]}}, "notes_on_the_results": {"doubts": ["The bound molecule comes within 2.5 Å of its periodic image, so its energy includes that contact.", "The bound molecule has a bond far longer than in the gas (Ru–C, by 91%), so it's only loosely called whole. Its binding, and the barriers that count from it, are those of a molecule that has already opened or partly come apart."]}}, "SiO₂": {"cell": "1.45 nm², 101 atoms before the gas, 1×1 k-points and 540 eV", "whole_molecule": {"held_by": "no bond or hydrogen bond, going by distances", "shortest_distances_Å": {"its Ru to the face's H": 2.83}, "bader_charge_of_the_bound_molecule_e": 0.08, "binding_energy_eV": {"r²SCAN+rVV10": -1.28, "rev-vdW-DF2": -1.14, "optB88-vdW": -1.51, "HSE06-D3(BJ)": -1.37, "ωB97M-V": -1.39, "spread": "0.37 eV (29%)"}, "vibrations": "calculated", "desorption": {"log10_prefactor_per_second_at_250_C": 18.0, "log10_rate_constant_per_second": {"r²SCAN+rVV10": [4.3, 6.9, 8.7], "rev-vdW-DF2": [5.9, 8.2, 9.8], "optB88-vdW": [1.6, 4.7, 6.8], "HSE06-D3(BJ)": [3.2, 6.0, 7.9], "ωB97M-V": [2.9, 5.8, 7.8], "spread": [4.3, 3.5, 3.0]}}}, "fastest_reaction_by_r²SCAN+rVV10_at_250_C": {"equation": "O–H* + Ru(dmpd)₂ → O–Ru(dmpd)* + Hdmpd", "doubts": ["Its top is the highest structure on the lowest way through all that DFT's search calculated, and may be no true saddle.", "Some of these results are doubtful; see the notes after them."], "sort": "exchange of its dmpd with the face's O–H", "lengths_at_its_top_Å": {"O–H, parting": 1.35, "H–C, forming": 1.41, "Ru–O, forming": 3.38}, "barrier_eV": {"r²SCAN+rVV10": 0.69, "rev-vdW-DF2": 0.67, "optB88-vdW": 0.67, "HSE06-D3(BJ)": 0.81, "ωB97M-V": 0.9, "spread": "0.23 eV (33%)"}, "top_eV": {"r²SCAN+rVV10": -0.59, "rev-vdW-DF2": -0.47, "optB88-vdW": -0.84, "HSE06-D3(BJ)": -0.56, "ωB97M-V": -0.5, "spread": "0.37 eV (63%)"}, "reaction_energy_with_the_by_product_in_the_gas_eV": {"r²SCAN+rVV10": 0.94, "rev-vdW-DF2": 0.92, "optB88-vdW": 0.64, "HSE06-D3(BJ)": 0.78, "ωB97M-V": 0.88, "spread": "0.30 eV (32%)"}, "desorption_barrier_of_the_by_product_eV": {"r²SCAN+rVV10": 1.68, "rev-vdW-DF2": 1.51, "optB88-vdW": 1.65, "HSE06-D3(BJ)": 1.41, "ωB97M-V": 1.55, "spread": "0.27 eV (16%)"}, "vibrations": "calculated", "log10_prefactor_per_second_at_250_C": 12.4, "notes_on_the_results": {"doubts": ["An approximate top stands in for its transition state, so its rate is rough.", "Its rate has the by-product leave before the product takes its settled form. If the two go together, the reaction may last more readily than its rate says, by up to 1.1 decades in r²SCAN+rVV10 at 250 °C."]}}}}, "inhibitor_on_the_clean_surfaces": {"Ru(0001)": {"cell": "1.01 nm², 64 atoms before the gas, 3×3 k-points and 510 eV", "whole_molecule": {"held_by": "3 bonds between its C and the face's Ru and 1 bond between its N and the face's Ru", "shortest_distances_Å": {"its C to the face's Ru": 2.15, "its N to the face's Ru": 2.21}, "its_most_stretched_bond": "C–C, by 4%", "bader_charge_of_the_bound_molecule_e": -0.29, "binding_energy_eV": {"r²SCAN+rVV10": -3.48, "rev-vdW-DF2": -3.03, "optB88-vdW": -2.75, "spread": "0.73 eV (21%)"}, "vibrations": "calculated", "desorption": {"log10_prefactor_per_second_at_250_C": 19.0, "log10_rate_constant_per_second": {"r²SCAN+rVV10": [-22.2, -14.3, -8.9], "rev-vdW-DF2": [-16.8, -10.0, -5.3], "optB88-vdW": [-13.5, -7.2, -3.0], "spread": [8.7, 7.1, 5.9]}}}, "fastest_reaction_by_r²SCAN+rVV10_at_250_C": {"equation": "aniline → NHPh* + H*, by N–H scission", "doubts": ["Some of these results are doubtful; see the notes after them."], "sort": "scission of its N–H bond", "lengths_at_its_top_Å": {"N–H, parting": 1.45}, "bader_charge_of_the_gas's_atoms_at_its_end_e": -1.01, "barrier_eV": {"r²SCAN+rVV10": 0.95, "rev-vdW-DF2": 0.91, "optB88-vdW": 0.94, "spread": "0.04 eV (4%)"}, "reaction_energy_eV": {"r²SCAN+rVV10": -3.47, "rev-vdW-DF2": -3.03, "optB88-vdW": -2.73, "spread": "0.74 eV (21%)"}, "vibrations": "calculated and estimated", "log10_prefactor_per_second_at_250_C": 13.3, "notes_on_the_results": {"doubts": ["By r²SCAN+rVV10 at 250 °C its H could return within a second, so its rate holds only if that H is carried off.", "Its reaction energy is that of a lower form of the product, to which no way was calculated."]}}, "log10_rate_of_the_fastest_reaction_per_site_per_second": {"r²SCAN+rVV10": [4.1, 5.3, 5.3], "rev-vdW-DF2": [4.6, 5.3, 5.3], "optB88-vdW": [4.2, 5.3, 5.3], "spread": [0.5, 0.0, 0.0]}, "other_reactions": [{"equation": "aniline → C₆H₆N* + H*, by C–H scission", "r²SCAN+rVV10": {"reaction_energy_eV": -3.14}}]}, "SiO₂": {"cell": "1.45 nm², 101 atoms before the gas, 1×1 k-points and 540 eV", "whole_molecule": {"held_by": "1 hydrogen bond between its N and the face's H", "shortest_distances_Å": {"its N to the face's H": 1.73}, "bader_charge_of_the_bound_molecule_e": 0.11, "binding_energy_eV": {"r²SCAN+rVV10": -1.13, "rev-vdW-DF2": -1.03, "optB88-vdW": -1.3, "HSE06-D3(BJ)": -1.16, "ωB97M-V": -1.17, "spread": "0.27 eV (24%)"}, "vibrations": "calculated", "desorption": {"log10_prefactor_per_second_at_250_C": 17.4, "log10_rate_constant_per_second": {"r²SCAN+rVV10": [5.1, 7.5, 9.0], "rev-vdW-DF2": [6.3, 8.5, 9.9], "optB88-vdW": [3.1, 5.8, 7.7], "HSE06-D3(BJ)": [4.7, 7.2, 8.8], "ωB97M-V": [4.7, 7.1, 8.7], "spread": [3.2, 2.7, 2.2]}}}, "fastest_reaction_by_r²SCAN+rVV10_at_250_C": {"equation": "OH* + aniline → NHPh* + H₂O", "doubts": ["Some of these results are doubtful; see the notes after them."], "sort": "condensation of its N–H with the face's O–H group", "lengths_at_its_top_Å": {"N–H, parting": 1.34, "O–H, parting": 1.34, "Si–N, forming": 1.85, "H–O, forming": 1.18}, "barrier_eV": {"r²SCAN+rVV10": 1.66, "rev-vdW-DF2": 1.54, "optB88-vdW": 1.68, "HSE06-D3(BJ)": 1.67, "ωB97M-V": 1.8, "spread": "0.26 eV (16%)"}, "desorption_barrier_of_the_by_product_eV": {"r²SCAN+rVV10": 0.5, "rev-vdW-DF2": 0.38, "optB88-vdW": 0.46, "HSE06-D3(BJ)": 0.39, "ωB97M-V": 0.47, "spread": "0.12 eV (24%)"}, "vibrations": "calculated", "log10_prefactor_per_second_at_250_C": 11.8, "notes_on_the_results": {"doubts": ["An approximate top stands in for its transition state, so its rate is rough.", "Its top is a saddle that a separate search of ours found, and wasn't converged again here."]}}, "log10_rate_of_the_fastest_reaction_per_site_per_second": {"r²SCAN+rVV10": [-6.4, -4.9, -4.1], "rev-vdW-DF2": [-5.8, -4.7, -4.0], "optB88-vdW": [-6.5, -3.6, -3.0], "HSE06-D3(BJ)": [-6.5, -4.7, -4.0], "ωB97M-V": [-8.1, -5.9, -5.0], "spread": [2.3, 2.3, 2.0]}, "other_reactions": [{"equation": "aniline → NHPh* + H*, by N–H scission, opening one of the face's Si–O bonds", "r²SCAN+rVV10": {"reaction_energy_eV": -0.46}, "notes_on_the_results": {"doubts": ["At 250 °C its product mostly falls back."]}}]}}, "inhibitor_layers": {"Ru(0001)": {"form": "a layer of C₆H₆N from aniline, held by N–Ru and C–Ru bonds (aniline → C₆H₆N* + ½ H₂)", "molecules_in_the_cell": 3, "molecules_per_nm2": 1.9, "height_Å": 2.6, "bonds_to_the_face": {"N–Ru": {"for_each_molecule": 1.0, "mean_Å": 2.14}, "C–Ru": {"for_each_molecule": 4.7, "mean_Å": 2.28}}, "share_of_the_face_hidden_from_above": 0.74, "widest_opening_from_above_Å": 3.6, "widest_opening_with_one_missing_Å": 6.8, "energy_of_adding_the_first_eV": {"r²SCAN+rVV10": -2.85, "rev-vdW-DF2": -2.47, "optB88-vdW": -2.26, "spread": "0.59 eV (21%)"}, "loss_by_H₂": {"equation": "C₆H₆N* + H₂ → aniline + H*", "doubts": ["Some of these results are doubtful; see the notes after them."], "top_eV": {"rev-vdW-DF2": -0.07, "optB88-vdW": 0.04}, "note": "In r²SCAN+rVV10 its top is crossed far faster than this, and the rate is set by the escape of what leaves.", "reaction_energy_with_the_by_product_adsorbed_eV": {"rev-vdW-DF2": -0.86, "optB88-vdW": -0.77}, "reaction_energy_with_the_by_product_in_the_gas_eV": {"r²SCAN+rVV10": 1.84, "rev-vdW-DF2": 1.58, "optB88-vdW": 1.45, "spread": "0.39 eV (21%)"}, "vibrations": "calculated", "log10_rate_per_molecule_per_second": {"r²SCAN+rVV10": [-14.5, -9.3, -6.3], "rev-vdW-DF2": [-10.7, -6.8, -4.2], "optB88-vdW": [-9.2, -5.6, -3.2], "spread": [5.3, 3.7, 3.1]}, "notes_on_the_results": {"doubts": ["The layer is crowded, in that its weakest molecule gains 0.5 eV less than a lone one in r²SCAN+rVV10. Any one molecule's loss can relieve that, so a fast loss may only thin the layer."]}}}, "SiO₂": {"form": "a layer of C₆H₆N from aniline, held by N–Si bonds, in place of some of the face's OH (aniline + OH* → C₆H₆N* + H₂O)", "molecules_in_the_cell": 5, "molecules_per_nm2": 3.4, "height_Å": 3.9, "bonds_to_the_face": {"N–Si": {"mean_Å": 1.7}}, "hydrogen_bonds": {"the face's O–H to its N": {"for_each_molecule": 0.2, "mean_Å": 1.78}, "its N–H to the face's O": {"for_each_molecule": 0.2, "mean_Å": 2.17}}, "share_of_the_face_hidden_from_above": 0.81, "widest_opening_from_above_Å": 3.2, "widest_opening_with_one_missing_Å": 4.3, "energy_of_adding_the_first_eV": {"r²SCAN+rVV10": 0.11, "rev-vdW-DF2": 0.12, "optB88-vdW": -0.07, "HSE06-D3(BJ)": -0.05, "ωB97M-V": 0.0, "spread": "0.19 eV (173%)"}, "notes_on_the_results": {"doubts": ["By r²SCAN+rVV10 this form wouldn't be taken up in 100 s at 100 Pa and then stay for a second, between 100 and 300 °C, so the layer may not form.", "At 200 °C, with the inhibitor at 100 Pa and what it gives off at 0.1 Pa, this layer's free energy is about 0.4 eV a cell above that of a layer of 1 molecule, by r²SCAN+rVV10 and a lone molecule's thermal terms. So it would fill only with more of the inhibitor, or less of that gas."]}}}, "precursor_on_a_full_layer": {"Ru(0001)": {"cell": "1.57 nm², with 139 atoms in the slab and its layer, 2×2 k-points and a cutoff of 510 eV", "whole_molecule": {"held_by": "no bond or hydrogen bond, going by distances", "shortest_distances_Å": {"its H to the face's Ru": 2.58}, "height_of_its_Ru_above_the_undisturbed_layer's_highest_heavy_atom_Å": 3.0, "bader_charge_of_the_bound_molecule_e": -0.03, "binding_energy_eV": {"r²SCAN+rVV10": -1.11, "rev-vdW-DF2": -0.91, "optB88-vdW": -1.17, "spread": "0.26 eV (23%)"}, "vibrations": "estimated", "desorption": {"log10_prefactor_per_second_at_250_C": 18.9, "log10_rate_constant_per_second": {"r²SCAN+rVV10": [7.0, 9.3, 10.8], "rev-vdW-DF2": [9.4, 11.3, 12.5], "optB88-vdW": [6.3, 8.7, 10.4], "spread": [3.1, 2.6, 2.1]}}}, "fastest_reaction_by_r²SCAN+rVV10_at_250_C": {"equation": "Ru(dmpd)₂ → C₁₄H₂₁Ru* + H*, by C–H scission", "doubts": ["Some of these results are doubtful; see the notes after them."], "sort": "scission of one of its C–H bonds", "lengths_at_its_top_Å": {"C–H, parting": 1.53}, "barrier_eV": {"r²SCAN+rVV10": 1.14, "rev-vdW-DF2": 1.24, "optB88-vdW": 1.34, "spread": "0.20 eV (18%)"}, "top_eV": {"r²SCAN+rVV10": 0.02, "rev-vdW-DF2": 0.33, "optB88-vdW": 0.16, "spread": "0.31 eV"}, "reaction_energy_eV": {"r²SCAN+rVV10": -0.87, "rev-vdW-DF2": -0.53, "optB88-vdW": -0.66, "spread": "0.34 eV (39%)"}, "vibrations": "estimated", "log10_prefactor_per_second_at_250_C": 13.1, "notes_on_the_results": {"doubts": ["By r²SCAN+rVV10 at 250 °C its H could return within a second, so its rate holds only if that H is carried off."]}}, "log10_rate_of_the_fastest_reaction_per_site_per_second": {"r²SCAN+rVV10": [-0.1, -0.5, -0.7], "rev-vdW-DF2": [-3.8, -3.5, -3.2], "optB88-vdW": [-1.8, -1.9, -1.9], "spread": [3.7, 3.0, 2.5]}, "other_reactions": [{"equation": "[C₆H₅N]H* + Ru(dmpd)₂ → [C₆H₅N]Ru(dmpd)* + Hdmpd, where the inhibitor's group is in square brackets", "r²SCAN+rVV10": {"top_eV": 1.42, "reaction_energy_with_the_by_product_in_the_gas_eV": -0.43}}]}, "SiO₂": "It wasn't calculated, since this layer isn't shown to stay at any of these temperatures, by any of the methods."}, "precursor_on_a_layer_with_one_molecule_missing": {"Ru(0001)": {"cell": "1.57 nm², with 126 atoms in the slab and its layer, 2×2 k-points and a cutoff of 510 eV", "not_searched": ["No further reaction was searched, since in the learned potential the precursor reacts freely with the face itself."], "whole_molecule": {"held_by": "bonding of its Ru to the face's Ru and bonding of its C to the face's Ru", "shortest_distances_Å": {"its C to the face's Ru": 2.17, "its Ru to the face's Ru": 2.63}, "height_of_its_Ru_above_the_undisturbed_layer's_highest_heavy_atom_Å": 0.1, "bader_charge_of_the_bound_molecule_e": -0.94, "binding_energy_eV": {"r²SCAN+rVV10": -2.68, "rev-vdW-DF2": -2.02, "optB88-vdW": -1.82, "spread": "0.86 eV (32%)"}, "vibrations": "estimated", "desorption": {"log10_prefactor_per_second_at_250_C": 20.3, "log10_rate_constant_per_second": {"r²SCAN+rVV10": [-12.1, -5.9, -1.7], "rev-vdW-DF2": [-4.4, 0.4, 3.6], "optB88-vdW": [-1.9, 2.4, 5.2], "spread": [10.2, 8.3, 6.9]}}}, "fastest_reaction_by_r²SCAN+rVV10_at_250_C": {"equation": "Ru(dmpd)₂ → C₁₄H₂₁Ru* + H*, by C–H scission", "sort": "scission of one of its C–H bonds", "lengths_at_its_top_Å": {"C–H, parting": 1.4}, "barrier_eV": {"r²SCAN+rVV10": 0.04, "rev-vdW-DF2": 0.04, "optB88-vdW": 0.09, "spread": "0.05 eV"}, "top_eV": {"r²SCAN+rVV10": -2.64, "rev-vdW-DF2": -1.98, "optB88-vdW": -1.73, "spread": "0.91 eV (34%)"}, "reaction_energy_eV": {"r²SCAN+rVV10": -3.31, "rev-vdW-DF2": -2.69, "optB88-vdW": -2.46, "spread": "0.85 eV (26%)"}, "vibrations": "estimated"}, "log10_rate_of_the_fastest_reaction_per_site_per_second": {"r²SCAN+rVV10": [4.2, 4.1, 4.1], "rev-vdW-DF2": [4.2, 4.1, 4.1], "optB88-vdW": [4.2, 4.1, 4.1], "spread": [0.0, 0.0, 0.0]}}, "SiO₂": "It wasn't calculated, since this layer isn't shown to stay at any of these temperatures, by any of the methods."}, "comparison": {"about": "These are calculated steps on ideal slabs, and no forecast of whether or where a film grows, even where the methods agree. A rule that we built on such steps called 22 of 50 published cases of selective deposition rightly (44%), where always saying “no selectivity” gets 25. What follows comes from the same states as the rates above. The precursor's uptake is how often an empty site gains it for at least a second. Where the bound molecule stays that long, every collision is assumed to count, less any that a calculated saddle before that state turns back. Otherwise it's the collisions times the chance of its likeliest reaction that leaves its central atom there. It has a range where a product can fall back or carry that atom off, or where the whole molecule, if it ignored its neighbours, would fill most sites but leaves within a second, as the further step that uses that state up takes a second or no time. Where r²SCAN+rVV10 has a by-product leave within that second, its calculated exit is the further step, and gives no range. By our own criterion the inhibitor stays where a lone molecule takes the layer's form within 100 s at 100 Pa, and then can't return to the gas within a second. A form that loses an H to a metal, or an acidic one to a bare metallic nitride's N or a metal's adsorbed O (whose hop to the metal is assumed), stays instead unless it's over 0.2 eV uphill in free energy, with that H adsorbed or gone as H₂ at 0.1 Pa, and always where we lack the H's energy. The layer is then taken to be complete, unless heat removes one of its molecules, or takes one over the top of a scission on a metal (other than a β hydrogen's), within a second, which may only thin it, and the precursor then has no rate. Nor has it where a form that wouldn't last crosses such a top, or loses one of two fragments other than H, sooner than it returns to the gas. Otherwise, where no form stays the surface is taken to be clean, though a few molecules may still break there, and where only another form does, whose layer wasn't calculated, the precursor has no rate. A layer is full by our own cut-off on what a further molecule gains, and a missing molecule's site is as it was before the inhibitor came. Further bonds, cross-links and reactions of a molecule's leftover ligands are left out, and only a few sorts of loss were searched. A form that has given off a by-product is assumed not to return, though on a hydroxylated oxide it might, by taking a neighbouring OH's proton.", "the_inhibitor's_fate": {"Ru(0001)": {"note": "These leave out its decomposition, which has no calculated rate.", "r²SCAN+rVV10": ["stays unless it decomposes", "stays unless it decomposes", "stays unless it decomposes"], "rev-vdW-DF2": ["stays unless it decomposes", "stays unless it decomposes", "stays unless it decomposes"], "optB88-vdW": ["stays unless it decomposes", "stays unless it decomposes", "stays unless it decomposes"]}, "SiO₂": {"r²SCAN+rVV10": ["reacts too slowly to stay", "reacts too slowly to stay", "reacts too slowly to stay"], "rev-vdW-DF2": ["reacts too slowly to stay", "reacts too slowly to stay", "reacts too slowly to stay"], "optB88-vdW": ["reacts too slowly to stay", "reacts too slowly to stay", "reacts too slowly to stay"], "HSE06-D3(BJ)": ["reacts too slowly to stay", "reacts too slowly to stay", "reacts too slowly to stay"], "ωB97M-V": ["reacts too slowly to stay", "reacts too slowly to stay", "reacts too slowly to stay"]}}, "log10_of_the_precursor's_uptake_on_Ru(0001)_over_that_on_SiO₂": {"without the inhibitor": {"r²SCAN+rVV10": [9.6, 7.4, 5.9], "rev-vdW-DF2": [9.4, 7.2, 5.8], "optB88-vdW": ["0.0 to 6.0", 4.5, 3.5], "spread": [9.6, 2.9, 2.4]}}, "at_250_C": {"the inhibitor": "By r²SCAN+rVV10, on Ru(0001) the inhibitor stays unless it decomposes, and on SiO₂ it reacts too slowly to stay. On Ru(0001) one more molecule would still lower the free energy, by about 0.2 eV, so a real layer may be denser, and may block better. On Ru(0001) no rate is given for the layer's loss by heat. On SiO₂ the inhibitor would react in about 10^4.9 s, so a longer dose or a slightly lower barrier would leave some of it. On SiO₂ the inhibitor's own barrier is rough, as its top is no saddle. The film's own surface is like Ru(0001), so in this model further doses of the inhibitor would fare on the film as they do there.", "without the inhibitor": "By r²SCAN+rVV10, on Ru(0001) the precursor binds by 3.7 eV and stays, and is assumed to be taken up at every collision, which is an upper limit, as any barrier on its way in is left out. On Ru(0001) its bound state already has a bond far longer than in the gas, and so is partly reacted. On SiO₂ the precursor is taken up by reacting (O–H* + Ru(dmpd)₂ → O–Ru(dmpd)* + Hdmpd), at very roughly 10^-3 s⁻¹. On SiO₂ the top is approximate, so the rate is rough. On SiO₂ that reaction may have an easier way than the one that is given, so the rate may be too low. Its calculated uptake is at least tenfold faster on Ru(0001) by all 3 methods."}}, "run_times": {"about": "Measured hours of all the calculations that this pair draws on, most of which other records share. A card is a GPU.", "programs": ["dft", "dft", "PET-MAD-S 1.6.0", "simple-dftd3 1.7"], "r²SCAN+rVV10": {"core_hours": 1298.88, "card_hours": 0.18}, "rev-vdW-DF2": {"core_hours": 157.23}, "optB88-vdW": {"core_hours": 170.67}, "HSE06-D3(BJ)": {"core_hours": 2.92, "card_hours": 0.13}, "ωB97M-V": {"core_hours": 7.25, "card_hours": 0.27}, "searches, and other runs": {"core_hours": 461.68, "card_hours": 0.26}}}